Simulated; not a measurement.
{"formula": "CuMnInTe3", "space_group": "Cm", "property": "a calculation that gave no result", "of": {"calculation": "a switching path"}, "method": {"name": "a switching path, for the crystal as relaxed in r²SCAN+rVV10", "program": "The DFT code for the ground state"}, "notes": ["The remaining notes are on the crystal's structure and ground state.", "Without a U, the gap in r²SCAN+rVV10 of a compound with moments on an open d shell can be several times too narrow.", "r²SCAN+rVV10 can choose the wrong magnetic order, or give one to a crystal that really has none."], "structure": {"cell": {"a": 14.604, "b": 4.397, "c": 6.221, "beta": 115.18}, "sites": [["Cu", "2a", 0, 0, 0], ["Mn", "2a", 0.3388, 0, 0.3271], ["In", "2a", 0.6647, 0, 0.6404], ["Te", "2a", 0.161, 0, 0.924], ["Te", "2a", 0.4959, 0, 0.2074], ["Te", "2a", 0.8464, 0, 0.5891]], "relaxed_in": "r²SCAN+rVV10", "starting_structure": "a calculated one from the Materials Project"}, "ground_state": {"method": "r²SCAN+rVV10", "program": "dft", "energy_above_hull_meV_per_atom": 24, "magnetic_order": "antiferromagnetic"}, "notes_on_the_results": {"notes": ["The polarisation would be the change from a reference, a non-polar structure halfway to the reversed crystal, and each one that DFT was given couldn't be relaxed, or changed too far as it relaxed. The search found only far references, which take a large shear, or a shift of over 1.2 Å for some atom or 0.56 Å as a root mean square. A real crystal may well not switch by so long a route. Of six far references that were found, DFT was given only the nearest two."]}, "run_times": {"this_calculation": ["The learned potential PET-OMat, screening of polarisation-switching paths (12 atoms, 6 paths): 30 s on 4 vCPUs (Intel Xeon).", "r²SCAN+rVV10 relaxation, 6 runs (12 atoms, spin-polarised): from 34 s (60 k-points, 7 steps) to 2.2 min (252 k-points, 6 steps) on 16 vCPUs (AMD EPYC), summing to 8.2 min.", "r²SCAN+rVV10 single point, 2 runs (12 atoms, spin-polarised): 39 s (252 k-points) and 52 s (275 k-points) on 16 vCPUs (AMD EPYC).", "Together these used 2.6 vCPU-hours."]}}